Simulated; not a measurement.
{"formula": "Mg10Si3O14(OH)4", "space_group": "Pnnm", "property": "relaxed structure and ground state", "method": {"name": "vdW-DF2", "program": "VASP 6.6.1", "in_general": "The crystal is relaxed with density functional theory in VASP, a plane-wave PAW code, using vdW-DF2, a nonlocal van der Waals functional, with spin. DFT starts from a learned potential's guess (PET-MAD or PET-OMat) where that lies near the starting structure, and from the starting structure too where the guess goes far. A few collinear magnetic orders are tried wherever a moment survives, and the relaxation keeps the starting symmetry unless such an order lowers it. All this is at 0 K, for perfectly ordered crystals, without zero-point energy, spin–orbit coupling or a Hubbard U. VASP gives the energies, forces and stresses, and our own optimiser moves the atoms and the cell, with the stress corrected for the finite cutoff."}, "values": {"volume_Å3_per_atom": 9.42, "density_g_per_cm3": 3.12, "formation_energy_eV_per_atom": -2.724, "band_gap_eV": 4.93, "least_direct_gap_eV": 4.93, "magnetic_order": "none"}, "structure": {"cell": {"a": 5.205, "b": 14.255, "c": 8.885}, "sites": [["Mg", "4e", 0, 0, 0.3422], ["Mg", "4f", 0, 0.5, 0.321], ["Mg", "4g", 0.3279, 0.1742, 0], ["Mg", "8h", 0.1606, 0.823, 0.1764], ["H", "8h", 0.0744, 0.1925, 0.3963], ["Si", "2a", 0, 0, 0], ["Si", "4g", 0.0133, 0.3765, 0], ["O", "4g", 0.0061, 0.259, 0], ["O", "4g", 0.2918, 0.5851, 0], ["O", "4g", 0.307, 0.9205, 0], ["O", "8h", 0.0157, 0.2479, 0.3409], ["O", "8h", 0.1437, 0.0734, 0.1452], ["O", "8h", 0.1674, 0.4134, 0.1563]], "relaxed_in": "vdW-DF2", "starting_structure": "a published one from the Crystallography Open Database, whose coordinates are uncertain", "before_relaxation": {"space_group": "Pnn2", "cell": {"a": 5.109, "b": 14.024, "c": 8.733}, "sites": [["Mg", "2a", 0, 0, 0], ["Mg", "2a", 0, 0, 0.317], ["Mg", "2b", 0, 0.5, 0.3339], ["Mg", "2b", 0, 0.5, 0.9755], ["Mg", "4c", 0.1539, 0.176, 0.8383], ["Mg", "4c", 0.1642, 0.1775, 0.4873], ["Mg", "4c", 0.1721, 0.3269, 0.1572], ["H", "4c", 0.1, 0.8, 0.0625], ["H", "4c", 0.18, 0.73, 0.2125], ["Si", "2a", 0, 0, 0.6548], ["Si", "4c", 0.0141, 0.6234, 0.6574], ["O", "4c", 0.0048, 0.7402, 0.6555], ["O", "4c", 0.012, 0.7552, 0.0005], ["O", "4c", 0.022, 0.7505, 0.3174], ["O", "4c", 0.144, 0.924, 0.5094], ["O", "4c", 0.147, 0.9298, 0.8006], ["O", "4c", 0.153, 0.5855, 0.5026], ["O", "4c", 0.185, 0.5889, 0.8146], ["O", "4c", 0.1931, 0.5783, 0.1575], ["O", "4c", 0.2088, 0.9153, 0.1689]]}}, "measured": ["Measured at an unlisted temperature: a = 5.089 Å, b = 13.968 Å and c = 8.696 Å (Pacalo and Parise, American Mineralogist 77, 681, 1992; COD 9001445). That crystal was made under high pressure. The relaxed volume is 6.7% larger. In the measured cell, the relaxed fractional coordinates put every atom within 0.09 Å of its measured place.", "The calculation began from the structure of COD 9007379 (Koch-Müller et al., Physics and Chemistry of Minerals, 2005)."], "notes_on_the_results": {"notes": ["Relaxed Mg₁₀Si₃O₁₄(OH)₄: space group Pnnm, 70 atoms in the primitive cell, 9.42 Å³ per atom, 3.12 g/cm³", "The crystal began in space group Pnn2 with 70 atoms in the primitive cell, and ended within 0.03 Å of this higher symmetry.", "Neighbours: Mg1, Mg2 and Mg3 have 6 O at 2.05 to 2.33 Å [MgO₆ octahedron, uneven bonds, angles 73 to 100°]. Mg4 has 6 O at 2.00 to 2.23 Å [MgO₆ octahedron, uneven bonds, angles 75 to 100°]. H has 1 O at 0.98 Å, and faces 1 O at 1.92 Å (O–H···O 177°). Si1 has 6 O (4 at 1.82 and 2 at 1.96 Å) [SiO₆ octahedron]. Si2 has 4 O (2 at 1.68 and 2 at 1.69 Å) [SiO₄ tetrahedron]. O1 and O6 have 1 Si at 1.68 to 1.69 Å and 3 Mg at 2.07 to 2.16 Å. O2 has 1 Si at 1.68 Å and 2 Mg at 2.15 Å. O3 has 1 Si at 1.96 Å and 5 Mg (2 at 2.20, 2 at 2.23 and 1 at 2.33 Å). O4 has 1 H at 0.98 Å and 3 Mg (2 at 2.00 and 1 at 2.05 Å). O5 has 1 Si at 1.82 Å and 4 Mg at 2.15 to 2.18 Å. The shortest Mg–Mg distance is 2.80 Å, Mg–Si 3.01 Å and Si–Si 3.52 Å.", "DFT ends in this structure both from the starting structure and from a learned potential's guess.", "Formation energy: −2.724 eV per atom, from hcp Mg (space group P6_3/mmc), H₂ molecules, Si (space group Fd-3m) and O₂ molecules.", "Magnetism: no moments survive from a start with parallel spins.", "Band gap (vdW-DF2): 4.93 eV, direct, at Γ."]}, "run_times": {"this_calculation": ["The learned potential PET-MAD, first guess at the structure, which DFT may not use (70 atoms): 20 s on 4 vCPUs (AMD EPYC).", "VASP, vdW-DF2 single point, 2 runs (70 atoms, spin-polarised, light settings): 6.6 min (8 k-points) and 7.7 min (12 k-points) on 32 vCPUs (AMD EPYC).", "The learned potential PET-OMat, finite-difference Hessian to precondition DFT's relaxation, 3 runs (70 atoms): 23 to 33 s each on 4 vCPUs, summing to 86 s.", "VASP, vdW-DF2 relaxation, 3 runs (70 atoms): from 22 min (36 k-points, 3 steps) to 66 min (6 k-points, 18 steps) on 32 vCPUs (AMD EPYC), summing to 2.5 h.", "VASP, vdW-DF2 single point with band energies (70 atoms, 16 k-points, bands at 51 k-points): 31 min on 32 vCPUs (AMD EPYC).", "Together these used 105 vCPU-hours."]}}